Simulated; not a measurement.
{"formula": "LaY7O12", "space_group": "I2_12_12_1", "property": "core-level shift in X-ray photoemission", "of": {"line": "O 1s", "reference": "IrO₂, in space group 136"}, "method": {"name": "r²SCAN without spin–orbit coupling, with a core electron taken out of one atom in a supercell of 40 atoms, and the valence electrons relaxed (ΔSCF). Our own script subtracts the reference crystal's result", "program": "VASP 6.6.1, with our DFT code and pydefect 0.10.1 for a charged supercell's images", "known_error": "In our tests on 16 lines of oxides with a gap, 11 shifts were 0.4 to 1.5 eV above the measured ones, by 1.1 on average, and the others, which were Ti's and those of the narrow-gap Bi₂O₂Se, were up to 0.8 below them."}, "notes": ["The hole leaves the supercell charged. The screening part includes a correction of +0.65 eV for its periodic images, with the electrons' permittivity of 3.8 that our DFT code gives in r²SCAN.", "Counted from the valence band's top, as the known error's measurements of such crystals are too, a shift tells as much of that top as of the atom's charge. Counted from the Fermi level, as most spectra are, the line would lie higher by up to that top's real distance from the conduction band. The top is r²SCAN's, whose error differs between kinds of state, so a small shift between two crystals with unlike tops may be the functional's.", "The sites of O are numbered as the structure lists them, and a value without a site is the mean over its atoms.", "A positive shift is a higher binding energy than the reference's. The initial-state part is from the level's depth in the ground state, and the screening part is positive where the hole is screened less well than in the reference. Satellites, vibrations and surfaces are left out.", "The level's depth is from the crystal's own cell, and the screening part from two runs of the supercell with the same settings, with the hole and without. There the hole's atom is a species of its own, and the others may have softer PAW files.", "The reference was calculated at its measured structure.", "The remaining notes are on the crystal's structure and ground state.", "The gap in r²SCAN is typically 20 to 30% too narrow, by our tests."], "structure": {"cell": {"a": 10.697, "b": 10.707, "c": 10.721}, "sites": [["La", "4c", 0, 0.25, 0.2214], ["Y", "4a", 0.2852, 0, 0.25], ["Y", "4a", 0.7786, 0, 0.25], ["Y", "4b", 0.25, 0.214, 0], ["Y", "4b", 0.25, 0.7178, 0], ["Y", "4c", 0, 0.25, 0.7172], ["Y", "8d", 0.0025, 0.4989, 0.9955], ["O", "8d", 0.0977, 0.141, 0.869], ["O", "8d", 0.104, 0.3658, 0.3765], ["O", "8d", 0.1289, 0.4001, 0.6432], ["O", "8d", 0.1335, 0.0897, 0.134], ["O", "8d", 0.1394, 0.1305, 0.5988], ["O", "8d", 0.146, 0.3711, 0.0971]], "relaxed_in": "r²SCAN", "starting_structure": "a guess, made by putting other elements into another crystal's structure, and relaxing or resizing it with learned potentials"}, "values": {"binding_energy_from_the_valence_band_top_eV": 527.54, "binding_energy_shift_eV": -2.46, "initial_state_part_eV": -4.08, "screening_part_eV": 1.63, "binding_energy_from_the_valence_band_top_by_site_eV": {"O1": 527.58, "O2": 527.58, "O3": 527.56, "O4": 527.51, "O5": 527.54, "O6": 527.47}, "binding_energy_shift_by_site_eV": {"O1": -2.42, "O2": -2.42, "O3": -2.44, "O4": -2.49, "O5": -2.46, "O6": -2.53}, "initial_state_part_by_site_eV": {"O1": -4.07, "O2": -4.05, "O3": -4.11, "O4": -4.08, "O5": -4.1, "O6": -4.11}, "screening_part_by_site_eV": {"O1": 1.65, "O2": 1.63, "O3": 1.67, "O4": 1.59, "O5": 1.64, "O6": 1.58}, "counted_from": "the valence band's top", "reference_counted_from": "the Fermi level"}, "ground_state": {"method": "r²SCAN", "program": "our DFT code", "energy_above_hull_meV_per_atom": 13, "magnetic_order": "none"}, "run_times": {"this_property": ["Our DFT code, r²SCAN DFPT permittivity and Born charges with their ground state (40 atoms, 3×3×3 k-mesh, further k-points of its own for the field's response): 55 s on 16 vCPUs (AMD EPYC).", "pydefect, image-charge correction: 2 s on 4 vCPUs (AMD EPYC).", "Its runs, timed or not, include those on its reference."]}}